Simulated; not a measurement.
{"formula": "Cu2SiS3", "space_group": "Cmc2_1", "property": "point defect", "of": {"defect": "Cu on Si's site"}, "method": {"name": "r²SCAN supercell at one k-point, searched from several starting structures in PBEsol, corrected for its size, and set against HSE06's band edges, with the energies of the states that are stable or nearly so from a larger supercell of 144 atoms", "program": "VASP 6.6.1, with our DFT code for the band edges and the permittivity, and pydefect 0.10.1 for the correction", "known_error": "This sort of defect wasn't checked systematically, but donors' levels deeper than 0.1 eV were 0.4 eV from measured ones on average, and anion vacancies' 0.6 eV; formation energies were 0.5 eV off for Schottky and Frenkel pairs, nearly all in halides, and a like calculation of neutral oxygen vacancies was 0.8 eV off; those tests had no larger supercell."}, "notes": ["Charges from +1 to −3 were calculated, in a supercell of 72 atoms whose images lie 10.9 Å apart. There, at one mean-value k-point, away from Γ, VASP relaxed 22 defect structures with PBEsol, and then, with r²SCAN, the best at each charge that the defect held. A relaxation stops, often at its first step in the second functional, once it is predicted to gain under 4 meV more in the first or 8 meV in the second, and that gain is counted. One that runs out of steps may have up to 50 meV left. The size correction (after Kumagai and Oba) uses a static permittivity of 9.0 to 10.6 by axis.", "Where Cu has a partly filled d or f shell, its levels are less sure, since r²SCAN misplaces such a shell.", "The remaining notes are on the crystal's structure and ground state.", "r²SCAN puts Cu's and Ag's filled d levels too high, so such a compound's gap is typically 0.6 to 1.1 eV too narrow, and can close."], "caution": "Some of these results are doubtful; see the notes after them.", "structure": {"cell": {"a": 10.912, "b": 6.351, "c": 6.043}, "sites": [["Cu", "8b", 0.1614, 0.1638, 0], ["Si", "4a", 0, 0.3309, 0.471], ["S", "4a", 0, 0.3448, 0.8429], ["S", "8b", 0.1616, 0.177, 0.375]], "relaxed_in": "r²SCAN", "starting_structure": "a calculated one from the Materials Project"}, "values": {"host_band_gap_eV": 2.39, "stable_charges": null, "transition_levels": [{"charges": "0/-1", "above_valence_band_eV": null, "below_conduction_band_eV": null}, {"charges": "-1/-2", "above_valence_band_eV": null, "below_conduction_band_eV": null}, {"charges": "-2/-3", "above_valence_band_eV": null, "below_conduction_band_eV": null}], "formation_energy_with_fermi_level_at_valence_band_top_eV": {"0": null, "-1": null, "-2": null, "-3": 5.72}, "formation_energy_with_fermi_level_in_mid_gap_eV": null, "growth_for_these_energies": {"favours_the_defect": "most", "chemical_potentials_from_elements_at_0_K_eV": {"Cu": -0.03, "Si": -0.28}, "in_equilibrium_with": ["the phases into which the crystal would decompose, in its place", "solid Cu₅Si₂S₇ (structure by analogy)"]}, "unpaired_electrons": {"0": 1, "-1": 0, "-2": 1, "-3": 0}}, "ground_state": {"method": "r²SCAN", "program": "our DFT code", "energy_above_hull_meV_per_atom": 8, "magnetic_order": "none"}, "notes_on_the_results": {"notes": ["Aligned by the mean electrostatic potential, HSE06's valence-band top lies 0.74 eV below r²SCAN's, and its conduction-band bottom 0.09 eV above r²SCAN's, whose gap is 1.55 eV with the supercell's settings. Unless it is said below, a deep level stays put while those edges move, so its depth changes by that edge's shift.", "With r²SCAN, VASP also relaxed the states that are stable or nearly so in a larger supercell, of 144 atoms whose images lie 14.0 Å apart, and corrected them likewise. That changed their energies by +0.15 eV at 0, +0.14 eV at −1, +0.03 eV at −2, +0.05 eV at −2 with the hole trapped and −0.12 eV at −3. The results include those changes, while the structures, the relaxation that follows a capture and any other state's energy are the first cell's. Counting from the valence-band top, the first cell alone gave (0/−1) at 0.88 eV; (−1/−2) at 1.44 eV; (−2/−3) at 2.32 eV. Not all of that is settled. A still larger cell might move (−1/−2), (−2/−3) and the formation energy by up to as much again, either way.", "It isn't clear whether one of its orbitals shifts with a band edge from r²SCAN to HSE06, which leaves its acceptor level (between 0.13 and 0.87 eV above the valence-band top) unsettled.", "At a charge of −3, it has 4 S at 2.22 to 2.28 Å, where Si had 4 S at 2.10 to 2.25 Å. At a charge of −2, with one unpaired electron and 53% of the atoms' spin on one Cu and two S, it has 4 S at 2.21 to 2.29 Å, where Si had 4 S at 2.10 to 2.25 Å. At a charge of −1, it has 4 S at 2.20 to 2.29 Å, where Si had 4 S at 2.10 to 2.25 Å. At a charge of 0, with one unpaired electron and 38% of the atoms' spin on three Cu and one S, it has 4 S at 2.21 to 2.28 Å, where Si had 4 S at 2.10 to 2.25 Å.", "These energies put the crystal 8 meV per atom above its competing phases of other formulas, which is within the functional's error, so it is taken as level with them, which narrows the chemical potentials' range or fixes them.", "The following capture's numbers are only for information, and aren't settled, since the energy of one of its two charges isn't. At a charge of −2 the defect can capture a hole from the valence-band top, which frees 1.33 eV. The atoms then move, by 0.8 amu^½ Å in mass-weighted distance, and give 0.06 eV to phonons, so the emission peaks at 1.27 eV. Of that relaxation, 0.03 eV is the correction for the cell's size, mostly for the ions' polarisation beyond it. The motion and its forces are only those within the cell. They relax too little within the cell for the phonons' energy to be told from noise, but by a classical estimate the band is 0.13 eV wide at half its height at 300 K. As it came, that energy is 41 meV, for a Huang–Rhys factor of 1.4, which is only for information. The two states' parabolas cross 6.8 eV up, which is the classical barrier to capture without light. Any error in HSE06's gap passes into these energies. With so little relaxation the barrier can't be told from noise either. In our tests in GaN, this method's emission peaks were 0.15 to 0.9 eV too low.", "This method gives each carrier all of its band edge's move from r²SCAN to HSE06, or none of it, though a carrier may really take a part. Carriers that several atoms near the defect share, or that spread widely only in the larger supercell, are given none, which may leave the calculated state too low at a charge of +1, 0, −1 and −2. Carriers in a wide orbital are given all of it, which raises the calculated state by 1.5 eV at a charge of +1, and may be too much. So the energy at a charge of +1, 0, −1 or −2 turns on that, and isn't settled. That leaves the list of stable charges, the formation energy in mid-gap and the levels (0/−1), (−1/−2) and (−2/−3) unsettled.", "These numbers aren't settled, and are only for information. The charges that came out stable are 0, −1, −2 and −3. With the Fermi level at the valence-band top, the formation energy came out at 2.20 eV at a charge of +1, 1.35 eV at 0, 2.22 eV at −1 and 3.54 eV at −2. Counted from the valence-band top, the runs put the level (0/−1) at 0.87 eV, the level (−1/−2) at 1.33 eV and the level (−2/−3) at 2.17 eV. In mid-gap the formation energy came out at 1.02 eV.", "With the Fermi level less than 0.49 eV below the conduction-band bottom its energy is below zero, so it would form until it had pushed the Fermi level back.", "The size correction reaches 1.9 eV in the first supercell, so the energy at a charge of −3 is less sure. Only the nearest neighbours are listed, so longer bonds may be left out.", "Another form of this crystal is 2 meV per atom lower, so this one may be unstable to a distortion that this supercell can't hold."]}, "run_times": {"this_property": ["Our DFT code, r²SCAN single point (12 atoms, 48 k-points): 7 s on 4 vCPUs (AMD EPYC).", "Our DFT code, HSE06 single point with band energies (12 atoms, 60 k-points, bands at 7 k-points): 1.8 min on 16 vCPUs (AMD EPYC).", "Our DFT code, r²SCAN single point with band energies (12 atoms, 90 k-points, bands at 4 k-points): 15 s on 4 vCPUs (AMD EPYC).", "Our DFT code, r²SCAN DFPT Γ-point phonons, permittivity and Born charges with their ground state (12 atoms, 72 k-points, further k-points of its own for the field's response): 42 s on 16 vCPUs (AMD EPYC).", "pydefect, finite-size charge corrections, 37 runs: 2 to 9 s each on 4 vCPUs, summing to 1.7 min.", "Its runs, timed or not, include those on the perfect crystal, and any on an element, but not those behind its hull of competing phases."]}}